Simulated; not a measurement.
{"property": "capture of carriers at a defect's level", "host": "monoclinic HfO₂", "formula": "HfO2", "space_group": "P2_1/c", "defect": "Nb on a site of Hf next to an interstitial O", "symbol": "Nb_Hf–O_i", "level": "(+2/+1)", "method": "Every value is calculated by DFT, and not measured, in our plane-wave PAW DFT code. Each is under its method's name: the screened hybrid HSE06; DD-r²SCAN, which is r²SCAN with a share of 1/ε∞ = 0.22 of unscreened exact exchange; the middle-range hybrid HISS; or plain r²SCAN, whose gap is too narrow. The cell has 144 sites, on r²SCAN's lattice, with one mean-value k-point and smooth cutoffs centred on 510 eV (HSE06 and HISS) and 540 eV (DD-r²SCAN and r²SCAN). Each charge's start came from a search of many sites, shapes and spins in r²SCAN and HSE06, on an earlier build, or from further HSE06 relaxations that bettered it. HSE06 relaxed those starts. To find two states that a downhill path joins, one charge's structure is then given the other charge and relaxed. Each method relaxed both states at those spins, and followed each along the line through the minima, with closed shells kept unpolarised. Lower electronic states were searched for at both minima's structures, and not at the other points. The points take a looser SCF tolerance than the default, which moved a test's energy by under 0.2 meV. Where the carrier leaves its orbital on the defect, the difference of the two curves is extended as a straight line. Levels have Kumagai and Oba's correction (Phys. Rev. B 89, 195205), and count from that method's own band edges. The ions beyond the cell are added, as a second vibration that a point charge displaces, to the relaxation energies, Huang–Rhys factors, light, barriers and cross-sections. Cross-sections follow Alkauskas, Yan and Van de Walle (Phys. Rev. B 90, 075202), on each method's anharmonic curves. All take HSE06's electron–phonon coupling with the bands within 26 meV of the edge, uncorrected for the cell's charge, and a point charge's Sommerfeld factor at HSE06's harmonic mean mass. That analysis is by our own code. There is no spin–orbit coupling, dispersion term, vibrational entropy or narrowing of the gap by vibrations.", "lab_check": {"result": "This kind missed most of the marks that were set before it was compared with measurements. Only its levels passed. The figures are HSE06's, mostly for Si, Ge and GaN, and no gate oxide or silicon nitride was checked.", "levels": "Passed in HSE06 and DD-r²SCAN, and missed in the other two. 55 of 57 were found, and missed by 0.13 eV on average (10% of the gap), and by up to 0.67. DD-r²SCAN's missed by 0.13, HISS's by 0.18 and r²SCAN's by 0.28. Differences within a host missed by 0.14 eV, which is 90% of their mean size, though those over 0.2 eV had the right sign in 93% of pairs. The only three in oxides (Ga₂O₃ and ZnO) were all about 0.4 eV too shallow (34 to 71% of their depth). HSE06's gaps of GaN and AlN are 8% too narrow, and the other hybrids' 5 to 16% too wide. Oxides' gaps may be further off.", "relaxation_energies": "Missed. 20 were too large by 0.17 eV on average (53% of the measured mean), as an offset and not a factor, and the other hybrids' were larger still. In GaN about 0.07 eV of that comes from how the measured ones are defined. Changes within a host were good to 28%, and those over 0.1 eV had the right sign in 96% of pairs. Ten phonon energies were 37% too low, largely as they leave out the ions beyond the cell.", "light": "Missed. All 16 energies were too low, by 0.45 eV on average (17%; DD-r²SCAN's missed by 12% and HISS's by 11%) and by up to 1.3 in ZnO, though changes over 0.2 eV within a host all had the right sign. Ten widths in GaN were within 11% on average, but their order was unreliable.", "cross_sections": "Missed badly. 30 of 44 got a value. The 16 that release under three times their relaxation energy were off by a median factor of 10, and by up to 10⁵. The other 14 were off by a median factor of about 6,000, and by up to 10¹⁰ or more, nearly all too low, as were all 7 at attractive centres.", "barriers": "Missed. The cross-sections' own had a value for only 11, which missed by 0.02 eV on average, or as much as their size. Of the 16 classical barriers on the curves, 8 were under 0.1 eV, and the rest were 0.12 to 2.3 eV. So a high barrier or a small cross-section here doesn't show that the real capture is slow."}, "known_error": "A random sample, of 69 levels of 25 defects, was repeated in HSE06 in a cell about twice as large, at one k-point. In gaps over 2 eV the levels moved by 0.3% of the gap on average, the relaxation energies by 1.5% of their mean and the barriers by 5% of theirs. In narrower gaps those were 1.3%, 7% and 27%, the last mostly in a few cases. Cross-sections typically moved under twofold, but at worst by over 10⁵ (in Ge). By the later, fuller set of those repeats, about one in nine distances between the minima, and one in seven Huang–Rhys factors, moved by 10% or more. Searching 26 crossings in all coordinates changed their barriers by about 20% of their mean, and lowered 5 by over 0.1 eV. In a small cell, VASP's HSE06 repeated 172 sums of the two relaxation energies to 0.3% of their mean in the wider gaps, and to 0.5% in the narrower. In one more it ended in another electronic state, and was 55% higher. A barrier that rests on an extended curve is rough. Searching 61 defects again, with three times the random moves, found a lower state at 7 of their 183 stable charges (4%).", "definitions": "Q is the mass-weighted distance along the straight line from the higher charge's minimum (x = 0) to the lower's (x = 1). A charge's relaxation energy is its energy at the other's structure above its own minimum. Its phonon energy is from the cell's curvature along Q about that minimum, and its Huang–Rhys factor counts the phonons in its relaxation. A barrier on the curves is the least classical energy at which the two states meet, with the carrier at its band's edge. Tunnelling or a crossing off the line can make a real activation energy far lower, and a repulsive centre's field adds to it. Marcus's is (released − λ)²/4λ, for the mean relaxation energy λ, where the two are within twofold. A capture is inverted if it releases more than the final charge's relaxation energy. Light's energies are vertical ones, between the level and that band's edge. They're given where they lie in the gap and both charges keep the carrier on the defect, and don't show that it glows. A width is at half height, for a Gaussian. It takes one vibration along the line for all those in the cell, and so is narrower than they would give wherever soft and stiff ones both take part. A cross-section is for direct capture by many phonons alone, into one final structure, and is the coefficient over √(3kT/m), with the density-of-states mass. It leaves out capture through excited or hydrogen-like states, other vibrations, Auger capture and light, so a real one can be far larger. The carrier is taken to be in its band, though many oxides trap holes by themselves. A host's atom between the sites, with an empty site beside it, has sometimes just swung aside by about 1 Å, with its bonds whole. A small v is a vacancy.", "notes_with_values_in_HSE06_unless_they_name_another_method": ["In this host HSE06 traps a hole with no defect, about 0.11 eV from its band's edge. So a defect binds one only by as much as its level is deeper than that.", "Some of these results are doubtful; see the notes after them."], "band_gap_eV": {"HSE06": 5.72, "DD-r²SCAN": 6.58, "HISS": 6.58, "r²SCAN": 4.59}, "level_above_valence_band_eV": {"HSE06": 0.64, "DD-r²SCAN": 1.04, "HISS": 1.01, "r²SCAN": 0.08}, "distance_between_the_minima_u½Å": {"HSE06": 3.28, "DD-r²SCAN": 3.37, "HISS": 3.41, "r²SCAN": 2.95}, "longest_move_of_an_atom_Å": {"HSE06": 0.27, "DD-r²SCAN": 0.28, "HISS": 0.28, "r²SCAN": 0.23}, "part_of_each_relaxation_energy_from_ions_beyond_the_cell_eV": 0.28, "states": [{"charge": 2, "net_spin_μB": 1, "structure_in_HSE06": "One O lies between the sites, with 1 O at 1.37 Å and 3 Hf at 2.28 to 2.78 Å. One Nb lies on a 7-fold site of Hf, with 7 O at 1.92 to 2.32 Å. Those two atoms are 3.00 Å apart.", "relaxation_is_a_rough_one_from_an_extended_curve_in": "HSE06, DD-r²SCAN and r²SCAN", "relaxation_energy_eV": {"HSE06": 1.15, "DD-r²SCAN": 1.24, "HISS": 1.35, "r²SCAN": 0.86}, "phonon_energy_meV": {"HSE06": 28, "DD-r²SCAN": 28, "HISS": 30, "r²SCAN": 25}, "Huang_Rhys_factor": {"HSE06": 35.0, "DD-r²SCAN": 37.0, "HISS": 39.0, "r²SCAN": 27.0}}, {"charge": 1, "net_spin_μB": 0, "structure_in_HSE06": "One Nb lies on a 7-fold site of Hf, with 7 O at 1.92 to 2.27 Å. One O lies 0.87 Å from a 3-fold site of O, with 1 O at 1.45 Å and 2 Hf at 2.17 Å. Those two atoms are 2.79 Å apart.", "relaxation_energy_eV": {"HSE06": 1.45, "DD-r²SCAN": 1.53, "HISS": 1.65, "r²SCAN": 1.18}, "phonon_energy_meV": {"HSE06": 30, "DD-r²SCAN": 30, "HISS": 32, "r²SCAN": 29}, "Huang_Rhys_factor": {"HSE06": 42.0, "DD-r²SCAN": 44.0, "HISS": 46.0, "r²SCAN": 34.0}}], "electron_capture": {"reaction": "Nb_Hf–O_i(+2) + e⁻ → Nb_Hf–O_i(+1)", "centre": "attractive", "energy_released_eV": {"HSE06": 5.08, "DD-r²SCAN": 5.54, "HISS": 5.57, "r²SCAN": 4.5}, "barrier_rests_on_an_extended_curve_in": "HSE06", "barrier_on_the_curves_eV": {"DD-r²SCAN": "over 2.5", "HISS": "over 2.5"}, "Marcus's_barrier_eV": {"HSE06": "over 2.5", "DD-r²SCAN": "over 2.5", "HISS": "over 2.5", "r²SCAN": "over 2.5"}, "emitted_light_eV": {"HSE06": 3.63, "DD-r²SCAN": 4.02, "HISS": 3.92, "r²SCAN": 3.33}, "its_width_at_0_K_eV": {"HSE06": 0.59, "DD-r²SCAN": 0.6, "HISS": 0.61, "r²SCAN": 0.55}, "doubts_on_the_cross_section": "In HSE06 the capture releases over three times its relaxation energy, where one vibration gives far too little, and other routes usually take over. An attractive centre often captures much faster through its hydrogen-like states.", "direct_multiphonon_cross_section_at_300_K_cm²": {"HSE06": "under 1e-24", "DD-r²SCAN": "under 1e-24", "HISS": "under 1e-24", "r²SCAN": "under 1e-24"}, "in_HSE06": {"coupling_eV_per_u½Å": 0.011, "coupling_taken_at": "Nb_Hf–O_i(+2)", "Sommerfeld_factor_at_300_K": 21.0}}, "hole_capture": {"reaction": "Nb_Hf–O_i(+1) + h⁺ → Nb_Hf–O_i(+2)", "centre": "repulsive", "energy_released_eV": {"HSE06": 0.64, "DD-r²SCAN": 1.04, "HISS": 1.01, "r²SCAN": 0.08}, "barrier_rests_on_an_extended_curve_in": "HSE06, DD-r²SCAN, HISS and r²SCAN", "barrier_on_the_curves_eV": {"HSE06": 0.07, "DD-r²SCAN": 0.01, "HISS": 0.03}, "Marcus's_barrier_eV": {"HSE06": 0.08, "DD-r²SCAN": 0.02, "HISS": 0.04, "r²SCAN": 0.22}, "absorbed_light_that_frees_the_carrier_eV": {"HSE06": 2.09, "DD-r²SCAN": 2.56, "HISS": 2.66, "r²SCAN": 1.26}, "direct_multiphonon_cross_section_at_300_K_cm²": {"HSE06": 4e-18, "DD-r²SCAN": 3.4e-17, "HISS": 1.3e-17, "r²SCAN": 2.2e-20}, "its_range_among_the_hybrids_in_decades": 0.9, "in_HSE06": {"coupling_eV_per_u½Å": 0.029, "coupling_taken_at": "Nb_Hf–O_i(+2)", "Sommerfeld_factor_at_300_K": 0.0014, "coefficient_at_300_K_cm³_per_s": 2.6e-11, "cross_section_cm²": {"150 K": 2.7e-19, "450 K": 1.4e-17}, "its_activation_energy_near_300_K_eV": 0.09}}, "agreement_between_methods": {"the_level_lies": {"in the gap's lower half": "HSE06, DD-r²SCAN, HISS and r²SCAN"}, "the_lower_barrier_on_the_curves_is": {"the hole's": "HSE06, DD-r²SCAN, HISS and r²SCAN"}, "the_electron's_capture_is": {"inverted": "HSE06, DD-r²SCAN, HISS and r²SCAN"}, "the_hole's_capture_is": {"not inverted": "HSE06, DD-r²SCAN, HISS and r²SCAN"}, "range_of_λ_among_the_hybrids_as_percent_of_its_mean": 14}, "atoms_in_HSE06": {"orbital_that_takes_the_carrier": "By Löwdin's projections at x = 0.5 and one k-point, which can make like atoms differ, it has 39% on O1 (mostly p), 25% on O9 (mostly p) and 15% on O2 (mostly p), and 2% on the half of the atoms that is furthest from the defect.", "bonds_and_near_distances_that_change_most_Å_from_+2_to_+1": ["O2–O9 3.01 → 3.34", "O1–O9 2.23 → 2.54", "O1–Nb1 3.000 → 2.791", "O2–Nb1 2.324 → 2.160", "Hf2–O1 2.334 → 2.171", "Hf3–O1 2.781 → 2.931", "Hf1–O1 2.277 → 2.172", "O8–Nb1 2.177 → 2.265"], "columns": "atom | place at x = 0, in Å from the defect's middle | move to x = 1, in Å | moments at x = 0 and 1, in μB | Bader charges likewise", "nearest_atoms": ["O1 | 0.24 0.14 1.47 | -0.01 0.00 -0.20 | 0.47 0.00 | -0.40 -0.72", "Nb1 | -0.24 -0.14 -1.47 | 0.01 0.05 0.00 | 0.01 0.00 | 2.94 2.94", "O2 | 0.76 0.81 0.40 | -0.02 0.12 -0.23 | 0.17 0.00 | -0.60 -0.72", "O3 | 0.92 1.28 -2.04 | 0.03 -0.01 -0.10 | 0.00 0.00 | -1.26 -1.25", "O4 | 1.38 -1.14 -1.06 | -0.02 -0.02 0.00 | 0.01 0.00 | -1.28 -1.29", "O5 | -0.83 -1.52 -2.73 | 0.00 0.00 -0.01 | 0.00 0.00 | -1.32 -1.34", "O6 | -1.60 0.96 -0.41 | -0.05 -0.04 -0.04 | 0.00 0.00 | -1.35 -1.34", "O7 | -1.33 0.89 -2.98 | 0.01 0.01 -0.01 | 0.00 0.00 | -1.36 -1.36", "O8 | -1.21 -1.60 -0.17 | -0.05 -0.06 -0.02 | 0.01 0.00 | -1.37 -1.38", "O9 | 0.05 1.50 3.24 | -0.06 0.08 0.11 | 0.26 0.00 | -1.20 -1.35", "Hf1 | -0.74 2.19 1.35 | 0.08 -0.08 0.02 | 0.00 0.00 | 2.77 2.77", "Hf2 | 2.36 -0.60 0.85 | -0.11 0.05 0.00 | 0.00 0.00 | 2.77 2.78", "O10 | 1.19 -2.18 1.46 | 0.00 -0.03 0.02 | 0.02 0.00 | -1.34 -1.35", "O11 | -2.25 0.96 2.25 | 0.01 -0.01 -0.01 | 0.00 0.00 | -1.40 -1.41", "Hf3 | -1.10 -0.13 3.89 | 0.03 0.03 -0.01 | 0.00 0.00 | 2.79 2.78", "O12 | -0.34 0.53 5.76 | -0.02 -0.04 0.04 | 0.01 0.00 | -1.35 -1.36", "O13 | 0.65 4.00 4.16 | 0.03 0.06 0.00 | 0.01 0.00 | -1.35 -1.35"]}, "curves_in_HSE06": {"columns": "x | Q in u½Å | the cell's energy in eV above its own minimum, of Nb_Hf–O_i(+2) | of Nb_Hf–O_i(+1). Brackets mark a point that the curve leaves out, as one charge's electrons are changing their state there or before it, and a dash one that wasn't obtained.", "points": ["-1.52 | -4.99 | 2.615 | (7.276)", "-1.14 | -3.73 | 1.413 | 5.308", "-0.76 | -2.50 | 0.612 | 3.620", "-0.38 | -1.26 | 0.152 | 2.241", "0.00 | 0.00 | 0.000 | 1.169", "0.25 | 0.82 | 0.060 | 0.658", "0.50 | 1.64 | 0.231 | 0.293", "0.75 | 2.46 | 0.494 | 0.073", "1.00 | 3.28 | (0.778) | 0.000", "1.35 | 4.42 | (0.970) | 0.140", "1.72 | 5.64 | – | 0.599", "2.10 | 6.89 | – | 1.396", "2.50 | 8.23 | – | 2.590"]}, "host_crystal": {"primitive_cell_Å": ["5.1136 0.0000 -0.0068", "0.0000 5.1816 0.0000", "-0.8647 0.0000 5.2237"], "supercell_matrix": [[-1, 2, -1], [1, 2, 1], [2, -1, -1]], "nearest_image_Å": 12.4, "means_over_directions_in_r²SCAN": {"optical_permittivity": 4.55, "static_permittivity": 17.6, "mean_longitudinal_optical_phonon_meV": 83}, "masses_of_one_band_and_valley_in_HSE06": {"electron": {"density_of_states": 1.6, "harmonic_mean": 1.3}, "hole": {"density_of_states": 3.1, "harmonic_mean": 2.7}}}, "notes_on_the_results": {"notes_with_values_in_HSE06_unless_they_name_another_method": ["This Nb_Hf–O_i(+2) lies 0.23 eV above the lowest that was found at that charge, and so is metastable. The level between the two charges' lowest states is at 0.66 eV from the valence band's edge.", "This Nb_Hf–O_i(+1) lies 0.21 eV above the lowest that was found at that charge, which is no longer the defect as it's named. The level between the two charges' lowest states is at 0.66 eV from the valence band's edge.", "In the search for starts this pair at +2 and +1 lay above its separated parts at every Fermi level, so there it isn't bound, and would last only while they can't move.", "In HISS the carrier changes its orbital on the defect between the minima. The curves keep to one orbital, so barriers beyond that change are less sure.", "The search's lowest states of these two charges lie on different sites, so the level between those needs a change of site."]}, "run_times": ["HSE06 relaxation and search for lower electronic states in our DFT code, 4 runs (145 atoms): 29 to 45 s each on one H100.", "HSE06 in our DFT code: both charges' relaxations, the points of both curves, and the searches for lower electronic states (145 atoms): 231 s on one H100.", "HSE06 relaxation of the perfect supercell, and band edges in the primitive cell, in our DFT code (144 atoms): 19 s on one H200.", "HSE06 electron–phonon couplings with the band edges in our DFT code (145 atoms): 158 s on one H100.", "DD-r²SCAN in our DFT code: both charges' relaxations, the points of both curves, and the searches for lower electronic states (145 atoms): 288 s on one H100.", "DD-r²SCAN relaxation of the perfect supercell, and band edges in the primitive cell, in our DFT code (144 atoms): 17 s on one H200.", "HISS in our DFT code: both charges' relaxations, the points of both curves, and the searches for lower electronic states (145 atoms): 304 s on one H100.", "HISS relaxation of the perfect supercell, and band edges in the primitive cell, in our DFT code (144 atoms): 49 s on one H200.", "r²SCAN in our DFT code: both charges' relaxations, the points of both curves, and the searches for lower electronic states (145 atoms): 1,517 s on 32 vCPUs (AMD EPYC 9755).", "r²SCAN relaxation of the perfect supercell, and band edges in the primitive cell, in our DFT code (144 atoms): 20 s on 32 vCPUs (AMD EPYC)."]}